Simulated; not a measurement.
{"formula": "C8H10CuNS", "space_group": "R3", "property": "relaxed structure and formation energy", "method": {"name": "r²SCAN+rVV10", "program": "dft", "known_error": "On molecular and organic crystals with hydrogen in our tests, none with a Hubbard U, it put 14 formation energies 0.1 eV per atom below their measured enthalpies, and made volumes 5% too small, on average. Its competing phases and elements may have used any of our builds. Put on one zero, their energies agreed within 0.13 meV per atom in nine of ten, but about one magnetic run in fifty ended in another state."}, "notes": ["The hull is built from a list of measured and predicted phases of these elements, in the same method. Most of those were relaxed by a learned potential and then loosely by DFT, which in a few left the potential's cell as it was.", "In our tests the cohesive energies of 22 transition metals missed by 0.4 eV per atom on average, and a compound carries its elements' errors in proportion.", "The formation energy leaves out zero-point energy, which matters with so much hydrogen.", "The cohesive energy is relative to free atoms, and not to free molecules.", "An organic compound can lie far above the hull and still keep, since its bonds change only over high barriers.", "The groups are judged by their atoms' distances, and leave out bonds to metals.", "A label such as H1 counts that element's sites, in the structure's order.", "Our list of phases has no other structure of this formula, so none was compared.", "r²SCAN+rVV10 puts Cu's and Ag's filled d levels too high, so such a compound's gap is typically 0.6 to 1.1 eV too narrow, and can close."], "structure": {"cell": {"a": 18.023, "c": 6.561}, "sites": [["N", "9b", 0.0087, 0.158, -0.0009], ["H", "9b", -0.005, 0.0695, 0.7726], ["H", "9b", 0.017, 0.7533, 0.6503], ["H", "9b", 0.0366, 0.1751, 0.6788], ["H", "9b", 0.0421, 0.266, 0.1823], ["H", "9b", 0.0589, 0.5498, 0.0468], ["H", "9b", 0.0441, 0.4356, 0.5826], ["H", "9b", 0.0469, 0.8973, 0.8285], ["H", "9b", 0.0669, 0.5295, 0.719], ["H", "9b", 0.0667, 0.6928, 0.922], ["H", "9b", 0.1276, 0.3947, 0.3821], ["Cu", "9b", 0.0284, 0.0934, 0.2496], ["C", "9b", 0.0106, 0.5277, 0.165], ["C", "9b", 0.0166, 0.5842, 0.3171], ["C", "9b", 0.0372, 0.1369, 0.808], ["C", "9b", 0.0627, 0.2506, 0.0398], ["C", "9b", 0.1103, 0.7322, 0.8029], ["C", "9b", 0.1665, 0.3897, 0.5016], ["C", "9b", 0.1982, 0.4506, 0.657], ["C", "9b", 0.1951, 0.7499, 0.8094], ["S", "9b", 0.1487, 0.1046, 0.3504]], "relaxed_in": "r²SCAN+rVV10", "before_relaxation": {"source": "a measured one from the Crystallography Open Database", "space_group": "R3", "cell": {"a": 18.232, "c": 6.841}, "sites": [["N", "9b", 0.0107, 0.1598, 0], ["H", "9b", 0.0013, 0.0796, 0.7841], ["H", "9b", 0.0273, 0.751, 0.6382], ["H", "9b", 0.0409, 0.1748, 0.7067], ["H", "9b", 0.0458, 0.2688, 0.1582], ["H", "9b", 0.0457, 0.5445, 0.0589], ["H", "9b", 0.0512, 0.4412, 0.5932], ["H", "9b", 0.0508, 0.9027, 0.8346], ["H", "9b", 0.0675, 0.5228, 0.7157], ["H", "9b", 0.0739, 0.6957, 0.8918], ["H", "9b", 0.1336, 0.398, 0.3995], ["Cu", "9b", 0.0312, 0.0966, 0.2451], ["C", "9b", 0.0043, 0.5249, 0.1655], ["C", "9b", 0.0108, 0.5804, 0.3081], ["C", "9b", 0.0402, 0.1392, 0.815], ["C", "9b", 0.0627, 0.2518, 0.0381], ["C", "9b", 0.1142, 0.7322, 0.7918], ["C", "9b", 0.1681, 0.3936, 0.5037], ["C", "9b", 0.1977, 0.4527, 0.6566], ["C", "9b", 0.1984, 0.7512, 0.8024], ["S", "9b", 0.1493, 0.1022, 0.3381]]}}, "values": {"formation_energy_eV_per_atom": -0.037, "energy_above_hull_meV_per_atom": 170, "cohesive_energy_eV_per_atom": 4.66, "band_gap_eV": 2.29, "gap_is_direct": false, "least_direct_gap_eV": 2.46, "density_g_per_cm3": 1.75, "volume_Å3_per_atom": 9.77, "magnetic_order": "none", "covalent_groups_of_non_metals_per_formula_unit": {"C8H10NS": 1}, "dimensions_of_bonding": 0, "is_polar": true, "nearest_neighbours_Å": {"H–C": 1.08, "C–C": 1.39, "N–C": 1.46, "C–S": 1.77, "N–Cu": 2.14}, "neighbours": {"N": "3 C (1 at 1.46 and 2 at 1.48 Å) and 1 Cu at 2.14 Å", "H1, H2, H3, H4, H5, H6, H7, H8, H9 and H10": "1 C at 1.08 to 1.10 Å", "Cu": "1 N at 2.14 Å, 2 S at 2.18 and 2.20 Å and 2 Cu at 2.59 Å [CuNS₂, flat, with angles of 90, 128 and 141°]", "C1, C2, C5 and C6": "1 H at 1.08 to 1.09 Å and 2 C at 1.39 to 1.40 Å (C–C–C 120 to 121°)", "C3 and C4": "3 H at 1.09 to 1.10 Å and 1 N at 1.48 Å", "C7": "2 C at 1.39 and 1.40 Å and 1 N at 1.46 Å", "C8": "2 C at 1.40 Å (119° apart) and 1 S at 1.77 Å", "S": "1 C at 1.77 Å and 2 Cu at 2.18 and 2.20 Å"}, "lowest_mixture_of_other_formulas": [{"formula": "CH4", "space_group": "I-43m", "share_of_atoms": 0.377, "formation_energy_eV_per_atom": -0.258, "structure_is_from": "the Materials Project"}, {"formula": "C", "share_of_atoms": 0.306}, {"formula": "(NH4)2S", "space_group": "Fm-3m", "share_of_atoms": 0.175, "formation_energy_eV_per_atom": -0.377, "structure_is_from": "OQMD"}, {"formula": "Cu3S2", "space_group": "P-42_1m", "share_of_atoms": 0.079, "formation_energy_eV_per_atom": -0.267, "structure_is_by_analogy": true}, {"formula": "NH3", "space_group": "P2_13", "share_of_atoms": 0.064, "formation_energy_eV_per_atom": -0.365, "structure_is_from": "the Materials Project"}], "energy_above_that_mixture_meV_per_atom": 170}, "measured": ["Measured at an unlisted temperature: a = 18.232 Å and c = 6.841 Å (Inorganic Chemistry, 1996; COD 4323869). The relaxed volume is 6.3% smaller. In the measured cell, the relaxed fractional coordinates put every atom but H within 0.11 Å of its measured place, and every H within 0.24 Å. A measured place of H is often rough, above all where it was found with X-rays, which hardly see H and put it too near the atom that it is bonded to."], "notes_on_the_results": {"notes": ["DFT reaches this structure both by itself and after a learned potential has taken the relaxation's first steps. No distortion of lower symmetry was looked for, except any that an order of spins or orbitals brings, so the crystal may be unstable against one.", "Its volume ends 6% smaller than in the measured structure from which it began. The calculation leaves out thermal and zero-point expansion.", "Through its 1 N and 2 S, Cu shares corners with 2 Cu (Cu–S–Cu 73°). That count leaves out C.", "The strongest bonds, judged by their lengths, form separate Cu₃C₂₄N₃H₃₀S₃ groups, and the shortest contact between those is H–H at 2.20 Å. Between atoms other than H it is C–C at 3.50 Å.", "The formation energy is relative to N₂ molecules, H₂ molecules, fcc Cu, graphite and orthorhombic S₈.", "No moments survive from a start with parallel spins.", "The band gap is indirect, from a point near k = (1, 0, 0.08) to the zone-boundary point k = (0, 1, 0.5). The least direct gap lies at a point near k = (0, 1, 0.33). Here k is in the reciprocal axes of the conventional cell."]}, "run_times": {"relaxation_and_ground_state": ["The learned potential PET-MAD, first guess at the structure, which DFT may not use (63 atoms): 40 s on 4 vCPUs (AMD EPYC).", "r²SCAN+rVV10 single point, 2 runs (63 atoms, 16 k-points, spin-polarised): 11 s each on 16 vCPUs (AMD EPYC).", "r²SCAN+rVV10 relaxation, 3 runs (63 atoms): from 13 s (3×3×3 k-mesh, 7 steps) to 49 s (16 k-points, 11 steps) on 16 vCPUs, summing to 88 s.", "r²SCAN+rVV10 single point with band energies, 3 runs (63 atoms, 16 k-points): from 20 s (bands at 36 k-points) to 29 s (bands at 33 k-points) on 16 vCPUs, summing to 76 s.", "Together these used 52 vCPU-minutes."]}}